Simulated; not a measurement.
{"defect": "interstitial H", "place": "0.3 Å into the amorphous Al₂O₃ from interface 2, amorphous ZrO₂ over amorphous Al₂O₃", "stack": "amorphous ZrO₂ on amorphous Al₂O₃", "series": ["interstitial H in a stack of amorphous ZrO₂ on amorphous Al₂O₃, by its depth at interface 2, amorphous ZrO₂ over amorphous Al₂O₃"], "model": "The clean cell has 250 atoms and is 11.0 × 11.0 Å in the plane. It repeats 12 Å of amorphous ZrO₂ and 11 Å of amorphous Al₂O₃, with no vacuum. The periodic stack has 12 Å of amorphous ZrO₂ and 11 Å of amorphous Al₂O₃, with two abrupt interfaces and no hydrogen. Both glasses were melted and quenched together, with walls to keep their cations from mixing, on the learned potential NEP89, and then annealed on the learned potential PET-MAD, while a restraint kept the layers from polarising along the normal. This one was chosen from 8 that r²SCAN relaxed, by their energies, gaps, built-in fields and odd coordinations. It was made with Hf, of which Zr then replaced all. r²SCAN aged it by keeping whichever of 294 local disturbances lowered it, and relaxed its atoms and its period at a fixed area. The glass rearranged a little on that replacement, with atoms moving by up to 1.3 Å. It is one model of many possible local structures.", "method": "Plane-wave PAW DFT in our DFT code, with waves that fade out about a cutoff of 510 eV and end at 561, the one k-point (¼, ¼, ¼) and 0.01 eV of Gaussian smearing. The meta-GGA r²SCAN and the screened hybrid HSE06 each relaxed all the atoms, at a fixed lattice. The learned potential PET-MAD, which knows no charge, relaxed 70 starts near this site and proposed 31 forms. Rough neutral single points, and then the relaxed states' orbitals, suggested which charges could be stable with the Fermi level between about 0.0 and 5.8 eV on HSE06's scale below. No charge past ±4 was tried, nor past ±2 in a cell that differs from the clean one only by an O atom or an added H. r²SCAN relaxed the likeliest forms, and some that were built by rule, with the charge +1, 0, −1 or −2. In each charge that it held, it also relaxed any new form among the lowest two that another learned potential found from those forms and 32 or more distortions. That search had two rounds, whose starts and forms are counted together, repeats included. The second had more and other distortions, and handed up to twice as many forms to r²SCAN. HSE06 relaxed the lowest of them and further starts, with the charge +1, 0 or −1. Each charge's lowest state was then solved again, in every functional, with a free spin and a search for lower electronic states. A charge counts only if it stays at the defect. Its periodic images are removed by this study's own solution of Komsa and Pasquarello's model, with a Gaussian charge and a fitted dipole between layers of calculated permittivity, lined up at the far atoms. As a check, HSE06 relaxed each state again in a cell of twice the area, without that search. A layer's band edges are calculated apart, in the same functional on a k-mesh, and lined up by the potential at its inner atoms. They are the bulk material's, and lack a thin layer's confinement, though a monolayer's are those of the lone sheet. A crystal's have r²SCAN's shift from spin–orbit coupling, which nothing else has, and a glass's lie in the tails of its bands. No energy has vibrations or temperature.", "known_errors": "Against 10 measured levels of dangling bonds at Si and SiC under SiO₂, HSE06 was 0.58 eV off on average (28% of the gap). That failed our check, as it did no better between like cases than predicting no change. On Si its +1/0 levels were on average 0.31 eV too low (28%), and its 0/−1 levels 0.13 eV too high (12%). On SiC those of a C adatom over a second-layer C, which may not be the measured centre, were 2.01 eV too high (62%). Against 46 measured levels of main-group defects in bulk crystals, placed in the middle of such stacks' channels, HSE06 gave a value for 43, and was 0.13 eV off on average (7% of the gap). That missed our marks, but beat predicting no change between like cases. Against 24 measured levels of transition metals placed likewise, HSE06 was 0.18 eV off on average (13% of the gap). That passed our check. Against 9 measured levels in insulators, which are less surely assigned, HSE06 gave a value for 7, and was 0.54 eV off on average (8% of the insulator's calculated gap), mostly too low. That missed our marks, but beat predicting no change between like cases. Against 36 measured valence offsets at insulators, HSE06 was 0.73 eV off on average (36% of their size), mostly too low. That missed our marks, but beat predicting no change between like cases. HSE06's isotropic hyperfine couplings were a median of 22% from 9 measured ones. That missed our marks, but beat predicting no change between like cases. A 4×4 k-mesh moved r²SCAN's formation energies of seven defects by up to 0.03 eV (about 1%) in a stack on Si that is 12 Å wide, and a Si vacancy's by 0.18 eV (about 5%) in one of 11 Å. The search for forms had one round unless the method says two, and it can miss a lower one, above all in a glass. After one round, a harder search put some charge over 0.1 eV lower in r²SCAN in 18 of 70 random defects, by 0.55 eV on average (19% of those formation energies) and up to 1.3. After two, a third round did so in 8 of 50 others, by 0.47 eV on average (23% of those formation energies) and up to 1.0. A state with fewer than two unpaired electrons had our DFT code's light search for lower electronic states, and its standard one lowered none of 180 such states. In 139 defects, VASP's r²SCAN levels on the same structures differed by 0.02 eV on average (0.8% of the first layer's HSE06 gap).", "notes": ["In charge 0 the atoms ended in different forms in HSE06 and r²SCAN, so part of their difference is one of structure.", "In HSE06's charge 0 the H is no atom or hydride, but still a proton on an anion, and each electron beyond charge +1 lies on the stack's own atoms beside it.", "In charge +1 it lies 1.9 Å into the amorphous Al₂O₃ from interface 2, amorphous ZrO₂ over amorphous Al₂O₃.", "In HSE06 the valence band of amorphous Al₂O₃ reaches into the gap of amorphous ZrO₂, to 0.39 eV, so a level or a Fermi level under that lies in that band.", "In the cell of twice the area, the stack rearranged far from the defect in charge −1, so that gives no check."], "conventions": "Edges, levels and orbitals count from each functional's own valence edge of amorphous ZrO₂, where that layer comes nearest to the defect. A formation energy has the Fermi level there, and exchanges atoms with H₂ molecules. Atoms keep their numbers in the clean stack. The near atoms' places count from the defect's centre, with z across the layers. Each is at its periodic image nearest that, so a bond may cross the cell's edge. An IAO charge is an atom's charge in our DFT code's intrinsic atomic orbitals. A distortion includes any shift of whole layers against each other, which so small a cell can exaggerate.", "band_edges_eV": {"HSE06": {"amorphous ZrO₂": {"valence": 0.0, "conduction": 5.06}, "amorphous Al₂O₃": {"valence": 0.39, "conduction": 5.83}}, "HISS": {"amorphous ZrO₂": {"valence": 0.0, "conduction": 5.85}, "amorphous Al₂O₃": {"valence": 0.31, "conduction": 6.82}}, "TASK": {"amorphous ZrO₂": {"valence": 0.0, "conduction": 4.67}, "amorphous Al₂O₃": {"valence": 0.49, "conduction": 6.61}}, "r²SCAN": {"amorphous ZrO₂": {"valence": 0.0, "conduction": 3.99}, "amorphous Al₂O₃": {"valence": 0.53, "conduction": 4.9}}}, "lowest held charges as the Fermi level rises through the gap of amorphous ZrO₂": {"HSE06": ["+1", "−1"], "HISS": ["+1", "−1"], "TASK": ["+1", "−1"], "r²SCAN": ["+1", "−1"]}, "charge_transition_levels": [{"charges": "+1/0", "eV": {"HSE06": 4.81, "HISS": 5.42, "TASK": 4.52, "r²SCAN": 4.51}, "against amorphous ZrO₂": {"in the gap": ["HSE06", "HISS", "TASK"], "over the conduction edge": ["r²SCAN"]}, "in_HSE06": {"both_charges_can_be_the_lowest": false, "mass_weighted_distortion_angstrom_root_u": 12.4, "note": "The two charges differ in their bonds, so the distortion and any relaxation energy include that rebonding, which may have a barrier.", "from the edges of amorphous ZrO₂, eV": {"over_valence": 4.81, "under_conduction": 0.26}, "from the edges of amorphous Al₂O₃, eV": {"over_valence": 4.42, "under_conduction": 1.02}, "at the fixed atoms of charge 0": {"vertical_level_eV": 3.38, "relaxation_energy_eV": 1.43}, "eV in a cell of twice the area": 4.79}}, {"charges": "+1/−1", "eV": {"HSE06": 3.61, "HISS": 4.17, "TASK": 3.11, "r²SCAN": 2.83}, "against amorphous ZrO₂": {"in the gap": ["HSE06", "HISS", "TASK", "r²SCAN"]}, "in_HSE06": {"both_charges_can_be_the_lowest": true, "note": "The two charges differ in their bonds, so the distortion and any relaxation energy include that rebonding, which may have a barrier.", "from the edges of amorphous ZrO₂, eV": {"over_valence": 3.61, "under_conduction": 1.45}, "from the edges of amorphous Al₂O₃, eV": {"over_valence": 3.22, "under_conduction": 2.21}}}, {"charges": "0/−1", "eV": {"HSE06": 2.42, "HISS": 2.92, "TASK": 1.7, "r²SCAN": 1.14}, "against amorphous ZrO₂": {"in the gap": ["HSE06", "HISS", "TASK", "r²SCAN"]}, "in_HSE06": {"both_charges_can_be_the_lowest": false, "note": "The two charges differ in their bonds, so the distortion and any relaxation energy include that rebonding, which may have a barrier.", "from the edges of amorphous ZrO₂, eV": {"over_valence": 2.42, "under_conduction": 2.64}, "from the edges of amorphous Al₂O₃, eV": {"over_valence": 2.03, "under_conduction": 3.41}, "at the fixed atoms of charge −1": {"vertical_level_eV": 0.3, "relaxation_energy_eV": 2.12}}}], "U = E(q+1) + E(q−1) − 2E(q), in eV, by q": {"0": {"HSE06": -2.39, "HISS": -2.49, "TASK": -2.82, "r²SCAN": -3.37}}, "charge_states": [{"charge": "+1", "formation_energy_eV": {"HSE06": -3.06, "HISS": -3.64, "r²SCAN": -2.23}, "in_HSE06": {"net_spin_moment_mu_B": 0, "atoms": [{"atom": "H251", "bonds_angstrom": {"O174": 0.963}, "iao_charge": 0.4}, {"atom": "Al139", "bonds_angstrom": {"O76": 1.733, "O185": 1.76, "O235": 1.783, "O112": 1.795}, "bond_angles_degrees": [85.5, 96.4, 98.3, 99.5, 116.1, 150.1], "iao_charge": 1.36, "iao_charge_in_the_clean_stack": 1.33}, {"atom": "O174", "bonds_angstrom": {"H251": 0.963, "Al143": 1.89, "Al135": 1.994}, "bond_angles_degrees": [95.6, 102.9, 110.3], "iao_charge": -0.74, "iao_charge_in_the_clean_stack": -0.89}], "new_bonds_angstrom": {"O174–H251": 0.96}, "broken_bonds_angstrom": {"Al139–O174": 2.37}, "largest_move_of_a_host_atom_angstrom": {"within 5 Å": 0.32, "beyond": 0.17}, "included_correction_for_periodic_images_eV": 0.08, "near_atoms_angstrom": {"O113": [0.87, -0.22, 0.72], "Al121": [1.46, -1.79, 0.23], "O173": [-1.93, -0.58, -1.35], "O71": [1.0, -0.54, -2.16], "Al122": [1.01, 1.18, -1.91], "O180": [0.12, -2.43, -0.73], "O236": [-1.9, 0.25, 1.75], "O68": [-0.6, 1.87, -1.71], "Al129": [-0.53, -1.44, -2.15], "Zr18": [1.78, 1.43, 1.33], "O204": [2.11, 1.82, -0.7], "Zr11": [-0.95, -1.74, 2.2], "Al161": [-3.03, -0.38, 0.44], "Al135": [-2.26, 1.23, -1.8], "O61": [1.13, -2.49, 1.86], "Zr34": [-1.78, 2.47, 1.38], "O49": [-2.54, -2.1, 0.84], "Al143": [-0.91, 3.77, -1.8], "O174": [-2.62, 3.13, -2.28], "H251": [-3.19, 3.54, -1.62], "O185": [-3.24, 2.67, -4.8], "Al139": [-3.79, 4.17, -4.06], "O235": [-3.58, 5.46, -2.86], "O112": [5.47, 4.24, -3.62], "O76": [-3.91, 5.16, -5.48]}}, "change of HSE06's formation energy in a cell of twice the area, eV": 0.01, "higher_forms_without_the_electronic_search": {"HSE06": [{"eV_higher": 0.09, "net_spin_moment_mu_B": 0, "new_bonds_angstrom": {"Zr9–O237": 2.3, "O109–Al170": 2.08, "O113–H251": 0.96, "O115–Al126": 2.22}, "broken_bonds_angstrom": {"Zr3–O199": 2.83, "Zr7–O109": 3.1, "Zr28–O184": 2.96, "Zr36–O237": 3.0, "Zr38–O46": 3.04, "O86–Al161": 2.8}}], "r²SCAN": [{"eV_higher": 0.13, "net_spin_moment_mu_B": 0, "new_bonds_angstrom": {"Zr9–O237": 2.32, "O109–Al170": 2.08, "O113–H251": 0.97, "O115–Al126": 2.21}, "broken_bonds_angstrom": {"Zr7–O109": 3.11, "Zr36–O237": 2.93, "Zr38–O46": 3.01, "O86–Al161": 2.77}}, {"eV_higher": 0.22, "net_spin_moment_mu_B": 0, "new_bonds_angstrom": {"O109–Al170": 1.9, "Al143–O177": 1.98, "O174–H251": 0.97}, "broken_bonds_angstrom": {"Zr7–O109": 3.21, "Al143–O174": 2.72}}, {"eV_higher": 0.56, "net_spin_moment_mu_B": 0, "new_bonds_angstrom": {"O214–H251": 0.98}, "broken_bonds_angstrom": {"Zr10–O214": 2.86}}, {"eV_higher": 0.65, "net_spin_moment_mu_B": 0, "new_bonds_angstrom": {"O230–H251": 0.98}}]}}, {"charge": "0", "formation_energy_eV": {"HSE06": 1.75, "HISS": 1.78, "r²SCAN": 2.27}, "in_HSE06": {"net_spin_moment_mu_B": 1, "atoms": [{"atom": "H251", "bonds_angstrom": {"O113": 0.966}, "iao_charge": 0.37}, {"atom": "Zr34", "bonds_angstrom": {"O193": 1.997, "O230": 2.046, "O87": 2.122, "O42": 2.259, "O236": 2.339, "O189": 2.38, "O214": 2.534}, "iao_charge": 1.44, "iao_charge_in_the_clean_stack": 1.64}, {"atom": "Zr18", "bonds_angstrom": {"O109": 2.032, "O193": 2.052, "O46": 2.1, "O204": 2.116, "O207": 2.158, "O113": 2.27}, "iao_charge": 1.48, "iao_charge_in_the_clean_stack": 1.62}, {"atom": "Zr3", "bonds_angstrom": {"O219": 2.06, "O46": 2.062, "O175": 2.127, "O184": 2.166, "O75": 2.252, "O207": 2.271, "O86": 2.298}, "iao_charge": 1.59, "iao_charge_in_the_clean_stack": 1.58}, {"atom": "O199", "bonds_angstrom": {"Zr35": 2.05, "Zr20": 2.182, "Zr25": 2.198}, "bond_angles_degrees": [102.4, 106.3, 144.4], "iao_charge": -0.8, "iao_charge_in_the_clean_stack": -0.86}, {"atom": "Zr7", "bonds_angstrom": {"O249": 2.054, "O84": 2.071, "O207": 2.088, "O193": 2.13, "O102": 2.142, "O114": 2.247, "O52": 2.401}, "iao_charge": 1.54, "iao_charge_in_the_clean_stack": 1.57}, {"atom": "O109", "bonds_angstrom": {"Al170": 2.027, "Zr18": 2.032, "Zr30": 2.043}, "bond_angles_degrees": [96.6, 97.5, 133.6], "iao_charge": -0.79, "iao_charge_in_the_clean_stack": -0.8}, {"atom": "Zr28", "bonds_angstrom": {"O222": 1.972, "O57": 2.003, "O58": 2.051, "O89": 2.063, "O79": 2.103, "O90": 2.533}, "iao_charge": 1.6, "iao_charge_in_the_clean_stack": 1.62}], "new_bonds_angstrom": {"Zr9–O237": 2.28, "O109–Al170": 2.03, "O113–H251": 0.97}, "broken_bonds_angstrom": {"Zr3–O199": 2.91, "Zr7–O109": 3.16, "Zr28–O184": 3.03, "Zr36–O237": 3.06, "Zr38–O46": 3.18, "O86–Al161": 2.82}, "largest_move_of_a_host_atom_angstrom": {"within 5 Å": 0.58, "beyond": 0.56}, "hirshfeld_spins": {"Zr34": 0.38, "Zr18": 0.29}, "hyperfine_couplings_MHz": [{"atom": "Zr34", "isotope": "Zr-91", "isotropic": -31.8, "principal_values": [-64.4, -19.4, -11.6]}, {"atom": "Zr18", "isotope": "Zr-91", "isotropic": -13.4, "principal_values": [-34.2, -9.7, 3.8]}, {"atom": "O113", "isotope": "O-17", "isotropic": -23.7, "principal_values": [-31.4, -20.0, -19.7]}, {"atom": "O68", "isotope": "O-17", "isotropic": -18.4, "principal_values": [-24.5, -15.3, -15.3]}], "localised_orbitals": [{"eV": 3.82, "spin": "up", "filling": 1.0, "share_on_the_near_atoms": 0.75, "largest_shares": {"Zr34": 0.3, "Zr18": 0.21, "H251": 0.1, "O193": 0.08}}], "included_correction_for_periodic_images_eV": 0.0, "near_atoms_angstrom": {"H251": [0.0, 0.0, 0.0], "O113": [0.59, -0.35, 0.68], "O173": [-1.83, -0.53, -1.4], "Al121": [1.48, -1.88, 0.18], "O71": [0.98, -0.42, -2.21], "O180": [0.21, -2.42, -0.88], "Zr18": [1.59, 1.59, 1.32], "O236": [-1.94, 0.23, 1.75], "Al122": [1.0, 1.33, -2.06], "O68": [-0.62, 1.92, -1.82], "Al129": [-0.49, -1.42, -2.27], "Al161": [-2.69, -0.38, 0.22], "O204": [2.03, 1.79, -0.74], "Zr11": [-0.91, -1.78, 2.24], "O49": [-2.37, -2.1, 0.77], "O61": [1.17, -2.48, 1.83], "Zr34": [-1.7, 2.52, 1.33], "O189": [-3.07, 1.41, -0.26], "O193": [0.06, 2.57, 2.28], "O46": [3.35, 0.45, 1.41], "O230": [-1.1, 3.85, -0.1], "O207": [2.22, 1.67, 3.38], "O109": [2.52, 3.39, 1.17], "Al170": [3.13, 3.21, -0.75], "O79": [-2.31, -1.4, 3.7], "Zr20": [2.14, -2.1, 3.59], "Zr25": [4.71, -0.93, 0.52], "O87": [-3.08, 2.31, 2.93], "O199": [3.92, -1.87, 2.34], "O249": [-0.28, 2.01, 4.79], "O86": [-5.02, 0.25, 1.68], "Zr7": [1.09, 3.32, 3.99], "O214": [-3.86, 3.7, 0.76], "O42": [-1.9, 4.58, 2.24], "Zr3": [4.34, 0.89, 3.16], "O75": [3.15, -0.45, 4.53], "Zr30": [1.85, 5.32, 1.03], "O102": [0.8, 5.09, 2.82], "O219": [5.3, 2.56, 2.44], "O57": [-1.74, -3.68, 4.99], "O222": [-4.6, -3.15, 3.34], "Zr35": [4.78, -3.72, 2.46], "Zr28": [-3.47, -2.68, 4.9], "O184": [-5.11, -0.24, 4.16], "O52": [2.11, 2.29, 5.9], "O84": [2.85, 4.31, 4.45], "O175": [4.59, 1.62, 5.14], "O90": [-2.05, -1.67, 6.73], "O114": [0.28, 4.92, 5.35], "O89": [-4.55, -1.6, 6.29], "O58": [-4.47, -4.15, 5.92]}}, "change of HSE06's formation energy in a cell of twice the area, eV": -0.01, "higher_forms_without_the_electronic_search": {"HSE06": [{"eV_higher": 0.71, "net_spin_moment_mu_B": 1}], "r²SCAN": [{"eV_higher": 0.04, "net_spin_moment_mu_B": 1}]}}, {"charge": "−1", "formation_energy_eV": {"HSE06": 4.16, "HISS": 4.71, "r²SCAN": 3.42}, "in_HSE06": {"net_spin_moment_mu_B": 0, "atoms": [{"atom": "H251", "bonds_angstrom": {"Zr34": 1.935, "Zr18": 2.019}, "bond_angles_degrees": [113.9], "iao_charge": -0.25}, {"atom": "Zr3", "bonds_angstrom": {"O46": 2.039, "O219": 2.066, "O175": 2.145, "O184": 2.186, "O75": 2.26, "O207": 2.277, "O86": 2.292}, "iao_charge": 1.59, "iao_charge_in_the_clean_stack": 1.58}, {"atom": "O199", "bonds_angstrom": {"Zr35": 2.058, "Zr20": 2.18, "Zr25": 2.219}, "bond_angles_degrees": [101.1, 105.7, 145.2], "iao_charge": -0.81, "iao_charge_in_the_clean_stack": -0.86}, {"atom": "Zr7", "bonds_angstrom": {"O249": 2.056, "O84": 2.076, "O207": 2.083, "O193": 2.109, "O102": 2.134, "O114": 2.292, "O52": 2.407}, "iao_charge": 1.55, "iao_charge_in_the_clean_stack": 1.57}, {"atom": "O109", "bonds_angstrom": {"Al170": 1.994, "Zr30": 2.018, "Zr18": 2.167}, "bond_angles_degrees": [96.6, 96.6, 135.4], "iao_charge": -0.83, "iao_charge_in_the_clean_stack": -0.8}, {"atom": "Zr28", "bonds_angstrom": {"O222": 1.964, "O57": 1.999, "O89": 2.073, "O58": 2.074, "O79": 2.086, "O90": 2.579}, "iao_charge": 1.6, "iao_charge_in_the_clean_stack": 1.62}, {"atom": "O184", "bonds_angstrom": {"Zr37": 2.038, "Zr36": 2.08, "Zr3": 2.186}, "bond_angles_degrees": [93.9, 110.2, 133.9], "iao_charge": -0.76, "iao_charge_in_the_clean_stack": -0.79}, {"atom": "Zr36", "bonds_angstrom": {"O47": 2.056, "O51": 2.073, "O89": 2.078, "O184": 2.08, "O175": 2.104, "O75": 2.236}, "iao_charge": 1.6, "iao_charge_in_the_clean_stack": 1.62}], "new_bonds_angstrom": {"Zr9–O237": 2.27, "Zr18–H251": 2.02, "Zr34–H251": 1.94, "O109–Al170": 1.99}, "broken_bonds_angstrom": {"Zr3–O199": 2.87, "Zr7–O109": 3.1, "Zr28–O184": 3.01, "Zr36–O237": 3.1, "Zr38–O46": 3.09, "O86–Al161": 2.85}, "largest_move_of_a_host_atom_angstrom": {"within 5 Å": 0.53, "beyond": 0.57}, "localised_orbitals": [{"eV": 0.78, "spin": "both", "filling": 1.0, "share_on_the_near_atoms": 0.83, "largest_shares": {"H251": 0.39, "O113": 0.14, "O68": 0.07, "O193": 0.06}}], "included_correction_for_periodic_images_eV": 0.04, "near_atoms_angstrom": {"O113": [0.64, -0.44, 0.92], "H251": [-0.33, 1.57, 0.31], "Al121": [1.46, -1.86, 0.25], "Zr18": [1.44, 1.43, 1.28], "O173": [-1.87, -0.53, -1.43], "O71": [0.99, -0.48, -2.2], "Al122": [0.95, 1.25, -2.01], "O180": [0.19, -2.44, -0.82], "O236": [-1.97, 0.26, 1.76], "Al129": [-0.51, -1.42, -2.21], "Al161": [-2.67, -0.37, 0.21], "O204": [2.0, 1.74, -0.73], "O68": [-0.64, 1.94, -1.99], "Zr11": [-0.83, -1.72, 2.18], "O49": [-2.36, -2.09, 0.76], "Zr34": [-1.69, 2.52, 1.31], "O193": [0.03, 2.55, 2.31], "O61": [1.19, -2.63, 1.87], "O46": [3.38, 0.5, 1.36], "O207": [2.16, 1.58, 3.36], "O109": [2.45, 3.35, 1.18], "Al170": [3.09, 3.18, -0.7], "O79": [-2.32, -1.39, 3.66], "Zr20": [2.14, -2.16, 3.59], "Zr25": [4.7, -0.92, 0.5], "Zr37": [-3.28, 0.4, 3.56], "O199": [3.91, -1.86, 2.35], "O249": [-0.27, 1.98, 4.8], "Zr7": [1.1, 3.27, 3.97], "O86": [-5.03, 0.24, 1.68], "Zr3": [4.31, 0.87, 3.14], "O75": [3.16, -0.47, 4.55], "Zr30": [1.86, 5.27, 1.05], "O102": [0.8, 5.07, 2.86], "O219": [5.3, 2.55, 2.45], "O57": [-1.73, -3.68, 4.99], "O222": [-4.6, -3.17, 3.33], "Zr28": [-3.45, -2.68, 4.85], "Zr35": [4.77, -3.73, 2.44], "O184": [-5.11, -0.26, 4.14], "O52": [2.12, 2.25, 5.9], "O84": [2.86, 4.27, 4.44], "O175": [4.6, 1.6, 5.13], "O90": [-2.01, -1.67, 6.73], "O114": [0.29, 4.88, 5.38], "Zr36": [4.88, -0.31, 5.96], "O89": [-4.53, -1.61, 6.27], "O51": [4.02, -2.05, 6.7], "O58": [-4.44, -4.15, 5.91], "O47": [-5.19, 0.55, 7.58]}}, "higher_forms_without_the_electronic_search": {"r²SCAN": [{"eV_higher": 0.22, "net_spin_moment_mu_B": 0, "new_bonds_angstrom": {"Zr32–H251": 1.97, "Al141–H251": 1.91, "Al147–H251": 1.93}, "broken_bonds_angstrom": {"O86–Al161": 2.52, "Al147–O183": 2.75}}, {"eV_higher": 0.77, "net_spin_moment_mu_B": 0, "new_bonds_angstrom": {"Zr38–H251": 1.85}}, {"eV_higher": 0.95, "net_spin_moment_mu_B": 0, "new_bonds_angstrom": {"Al144–H251": 1.6}}, {"eV_higher": 1.31, "net_spin_moment_mu_B": 0, "new_bonds_angstrom": {"Zr30–O230": 2.35, "Zr32–H251": 2.21, "Zr34–O68": 2.69, "Zr34–H251": 2.04, "Al143–H251": 1.86}}]}}], "charges_tried_and_not_held": {"r²SCAN": {"−2": "an electron lay in the stack's own empty states, wholly or in part"}}, "agreement_of_the_functionals": {"formation_energies_of_one_sign": "3 of 3"}, "run_times": ["r²SCAN relaxation in our DFT code, 29 runs (250 to 251 atoms): 46 to 973 s each on 16 vCPUs (AMD EPYC, Intel Xeon, Intel Xeon 6975P-C).", "search of the defect's forms with the learned potential PET-MAD, 2 runs (251 atoms): 219 to 255 s each on 16 vCPUs (Intel Xeon).", "r²SCAN single point with a search for lower states in our DFT code, 4 runs (250 to 251 atoms): 138 to 414 s each on 16 vCPUs (AMD EPYC, AMD EPYC 9755, Intel Xeon).", "r²SCAN rough single points on the proposed forms in our DFT code, 8 runs (251 atoms): 104 to 286 s each on 16 vCPUs (AMD EPYC, Intel Xeon, Intel Xeon 6975P-C).", "relaxations with a learned potential, and not DFT, 6 runs (251 atoms): 9 to 18 s each on one shared H100.", "HSE06 relaxation in our DFT code, 6 runs (250 to 251 atoms): 357 to 3,086 s each on 16 vCPUs (AMD EPYC, Intel Xeon).", "HSE06 single point with a search for lower states in our DFT code, 4 runs (250 to 251 atoms): 613 to 934 s each on 32 vCPUs (AMD EPYC).", "HISS single point with a search for lower states in our DFT code, 3 runs (251 atoms): 53 to 74 s each on one H100.", "HISS single point with a search for lower states in our DFT code (250 atoms): 638 s on 32 vCPUs (AMD EPYC).", "TASK single point with a search for lower states in our DFT code, 3 runs (251 atoms): 13 to 14 s each on one H100.", "TASK single point with a search for lower states in our DFT code (250 atoms): 159 s on 16 vCPUs (AMD EPYC).", "HSE06 single point with a search for lower states in our DFT code, 2 runs (251 atoms): 47 to 87 s each on one H100.", "r²SCAN relaxation in our DFT code (250 atoms): 11 s on one H100.", "HSE06 relaxation in our DFT code, 4 runs (500 to 501 atoms): 23 to 98 s each on one H100."]}